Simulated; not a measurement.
{"molecule": "TiCp(OH)3", "what": "The cross section and rate for the ionisation of (cyclopentadienyl)trihydroxotitanium by electrons, with its polarisability, in the gas", "formula": "C5H8O3Ti", "ligands": {"Cp": "cyclopentadienyl", "OH": "hydroxo"}, "about": "Each species is calculated as one molecule in vacuum, in its lowest form found. Molecules are chosen to fill series, and some have never been made.", "series": ["The ions of MCp(OH)3, in the gas", "The ions of Ti(OH)3X, in the gas", "The ions of TiCpX3, in the gas", "The ions of TiCp(OH)ₙ, in the gas"], "method": {"structure": "The lowest form found of the neutral, a singlet, from starts that the learned potential OrbMol-v2 proposed. It was relaxed in ωB97X-D3(BJ), in PySCF.", "cross_section": "The binary-encounter-Bethe (BEB) model of Kim and Rudd (Phys. Rev. A 50, 3954), a formula with no fitted constant, on the binding and kinetic energies of Hartree–Fock orbitals from PySCF 2.15.1. Those are in def2-TZVP. The level with the largest share (99%) of the orbital that ωB97X-D3(BJ)'s ion lacks is moved to ωB97M-V's vertical ionisation energy, as is any that lies above that, and the others keep Hartree–Fock's energies, which are often too deep. The rates depend strongly on those levels, so they're rougher than the peak. It's the total over all the ions that a collision gives, but leaves out excitation followed by autoionisation. Orbitals of like energies are listed together. Atoms beyond Ne have that basis uncontracted, and SBKJC core potentials, after Huo and Kim (Chem. Phys. Lett. 319, 576). Ionisation from those cores is left out.", "on_G₀W₀'s_levels": "The same sum, on ωB97X-D3(BJ)'s orbitals in that basis, with their binding energies from PySCF's G₀W₀ (density-fitted, by analytic continuation), and with no level moved. Each estimates a band of the photoelectron spectrum, without spin–orbit coupling, though beyond about 20 eV a real band often breaks up into satellites. Levels that DFT puts deeper than 40 eV only keep DFT's energies, and are marked so. A level's make-up is Löwdin's, in the free atoms' orbitals.", "dipole_and_polarisability": "ωB97M-V without its VV10 term, in PySCF, with all electrons in x2c-TZVPPall and diffuse functions. The polarisability is the electronic part alone, from the dipole in small static fields."}, "checks_against_measurements": ["On 1 measured peak cross section of a transition metal's compound, BEB on Hartree–Fock's levels is off by 0.30 Å² (2.0%), but that is too few to judge. BEB on G₀W₀'s levels is off by 9.7%.", "The rates, and the cross sections away from the peak, aren't checked.", "On 23 measured first photoelectron bands of transition metals' compounds (mostly closed shells), G₀W₀ is off by a mean of 0.25 eV (2.6%) and at most 0.7 eV, which passes the limit of 5% that was set beforehand. Their deeper levels aren't checked.", "On 16 measured polarisabilities (of hydrides, halides, three metallocenes and OsO4), ωB97M-V is off by a mean of 0.31 Å³ (3.6%), which passes the limit of 6% that was set beforehand, as do its trends. It had no case like this one, so this counts as unchecked."], "vertical_ionisation_energy_eV": {"ωB97M-V": 9.14, "PBE0-D3(BJ)": 9.01, "r²SCAN-D4": 8.83, "B2GP-PLYP-D3(BJ)": 9.14}, "Hartree–Fock_orbitals_[binding_eV,kinetic_eV,electrons]": [[9.6, 35.8, 2, "moved to the ionisation energy"], [9.7, 35.4, 2], [12.3, 61.1, 2], [13.3, 58.8, 4], [13.9, 57.8, 6], [14.9, 36.9, 4], [15.5, 33.7, 6], [17.3, 51.2, 2], [18.0, 55.2, 4], [19.8, 26.3, 2], [20.7, 35.9, 4], [26.8, 41.5, 4], [32.6, 39.3, 2], [34.7, 74.6, 6], [52.7, 66.1, 6], [83.0, 37.7, 2], [306.2, 435.9, 10], [558.5, 794.4, 6]], "BEB_cross_section_Å²": {"10 eV": 0.175, "12 eV": 0.766, "15 eV": 2.01, "20 eV": 5.52, "30 eV": 11.3, "50 eV": 16.6, "70 eV": 18.2, "100 eV": 18.2, "200 eV": 15.2, "500 eV": 9.23, "1000 eV": 5.69}, "its_peak": {"eV": 84, "Å²": 18.4}, "BEB_rate_coefficient_for_Maxwellian_electrons_m³_per_s": {"kT = 2 eV": {"value": 4.1e-16, "with_the_methods'_highest_and_lowest_ionisation_energies": [4.1e-16, 4.5e-16]}, "kT = 3 eV": {"value": 3.1e-15, "with_the_methods'_highest_and_lowest_ionisation_energies": [3.1e-15, 3.3e-15]}, "kT = 5 eV": {"value": 2.1e-14, "with_the_methods'_highest_and_lowest_ionisation_energies": [2.1e-14, 2.1e-14]}, "kT = 10 eV": {"value": 1.1e-13, "with_the_methods'_highest_and_lowest_ionisation_energies": [1.1e-13, 1.2e-13]}}, "on_G₀W₀'s_levels": {"G₀W₀_levels_[binding_eV,kinetic_eV,electrons,make-up]": [[9.2, 41.3, 4, "74% C 2p"], [10.5, 61.5, 2, "91% O 2p"], [11.4, 59.6, 4, "86% O 2p"], [11.8, 61.3, 2, "83% O 2p"], [12.0, 60.1, 4, "76% O 2p"], [13.5, 37.4, 4, "76% C 2p"], [13.7, 33.4, 2, "77% C 2p"], [14.2, 35.6, 4, "69% C 2p, 26% H 1s"], [15.5, 52.5, 2, "62% O 2p"], [16.1, 57.8, 4, "68% O 2p"], [18.0, 26.7, 2, "55% C 2p, 29% H 1s"], [18.4, 36.7, 4, "48% C 2p, 25% C 2s"], [22.9, 42.4, 4, "55% C 2s, 29% C 2p"], [27.4, 40.8, 2, "61% C 2s, 24% C 2p"], [29.5, 75.1, 6, "73% O 2s"], [45.0, 64.9, 6, "97% Ti 3p", "DFT's"], [70.2, 37.0, 2, "96% Ti 3s", "DFT's"], [280.1, 435.4, 10, "99% C 1s", "DFT's"], [522.3, 793.8, 6, "100% O 1s", "DFT's"]], "BEB_cross_section_Å²": {"10 eV": 0.206, "12 eV": 0.967, "15 eV": 3.2, "20 eV": 7.69, "30 eV": 14.3, "50 eV": 20.1, "70 eV": 21.7, "100 eV": 21.5, "200 eV": 17.6, "500 eV": 10.6, "1000 eV": 6.52}, "its_peak": {"eV": 80, "Å²": 21.8}, "BEB_rate_coefficient_for_Maxwellian_electrons_m³_per_s": {"kT = 2 eV": 5.6e-16, "kT = 3 eV": 4.4e-15, "kT = 5 eV": 2.8e-14, "kT = 10 eV": 1.5e-13}, "agreement": "Its first level, at 9.19 eV, is 1% above ωB97M-V's vertical ionisation energy. Its peak is 18% above that on Hartree–Fock's levels, and its rate at kT = 3 eV is 40% above theirs."}, "in_ωB97M-V": {"dipole_moment_D": 2.07, "mean_polarisability_Å³": 14.8}, "atoms_in_ωB97X-D3(BJ)_Å": "Ti 0.000 0.000 0.000; C 0.951 1.914 -1.009; C -0.160 2.353 -0.251; C -1.326 1.780 -0.809; C -0.938 1.001 -1.932; C 0.467 1.083 -2.054; H 1.995 2.146 -0.801; H -0.115 2.950 0.658; H -2.339 1.894 -0.423; H -1.598 0.405 -2.562; H 1.073 0.561 -2.795; O 1.459 -1.043 -0.268; H 2.318 -0.879 -0.661; O 0.115 0.518 1.765; H 0.218 -0.225 2.373; O -1.344 -1.217 -0.037; H -2.273 -1.158 -0.270", "run_times": ["ωB97X-D3(BJ) relaxations of a neutral species, with its vibrations, and its single points in four functionals and with spin–orbit coupling, and its ions at that structure, its Hartree–Fock orbitals and its dipole in small fields, in PySCF (17 atoms): 1,207 s on 8 vCPUs (Intel Xeon).", "ωB97X-D3(BJ) single points of a neutral and its cation, with the neutral's Hartree–Fock orbitals and G0W0 levels, in PySCF (17 atoms): 200 s on 8 vCPUs (Intel Xeon)."]}